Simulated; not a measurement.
{"formula": "TiNb2B2", "space_group": "P4/mbm", "property": "plasma frequency and Fermi velocity", "method": {"name": "r²SCAN", "program": "The DFT code and BoltzTraP2 26.3.1", "known_error": "In our tests on 28 metals, its plasma frequencies missed the measured ones by 13% in the median and were mostly too high, most of all in the magnets Fe and FeSn, at 1.7 and 2.6 times the measured."}, "notes": ["BoltzTraP2 interpolated the bands from 165 irreducible k-points. The sums over the Fermi surface are at 300 K, without spin–orbit coupling. The plasma frequency is Drude's, unscreened. All electrons are taken to have one mean free path λ, which isn't calculated. Correlations that make electrons heavier are left out."], "values": {"plasma_frequency_eV": 4.38, "rms_fermi_velocity_1e5_m_per_s": 3.77, "resistivity_times_mean_free_path_1e-16_ohm_m2": 10.5, "lowest_plasma_frequency_eV": 4.22, "highest_plasma_frequency_eV": 4.67, "resistivity_times_mean_free_path_along_best_axis_1e-16_ohm_m2": 9.09, "resistivity_times_mean_free_path_along_worst_axis_1e-16_ohm_m2": 11.3}, "structure": {"cell": {"a": 6.122, "c": 3.277}, "sites": [["Ti", "2a", 0, 0, 0], ["Nb", "4h", 0.179, 0.679, 0.5], ["B", "4g", 0.3944, 0.8944, 0]], "relaxed_in": "r²SCAN", "starting_structure": "a calculated one from the Open Quantum Materials Database"}, "ground_state": {"method": "r²SCAN", "program": "dft", "energy_above_hull_meV_per_atom": 0, "magnetic_order": "none"}, "notes_on_the_results": {"notes": ["The plasma frequency is 4.22 eV in the ab plane and 4.67 along c, with a root mean square of 4.38. On their own k-mesh, these sums have 0.63 states per eV and atom at the Fermi level.", "The resistivity times λ is 11.3 × 10⁻¹⁶ Ω m² in the ab plane and 9.09 along c, with a harmonic mean of 10.5."]}, "run_times": {"this_property": ["r²SCAN single point with band energies (10 atoms, 350 k-points, bands at 74 k-points): 17 s on 4 vCPUs (AMD EPYC).", "r²SCAN single point with band energies, 2 runs (10 atoms, 350 k-points): 7 s (bands at 165 k-points) and 9 s (bands at 320 k-points) on 16 vCPUs (AMD EPYC).", "BoltzTraP2, band interpolation and Boltzmann transport, 2 runs (10 atoms, 6 bands): 4 s (74 irreducible k-points) and 4 s (165 irreducible k-points) on 4 vCPUs (Intel Xeon).", "Together these used 5.9 vCPU-minutes."]}}